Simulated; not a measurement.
{"formula": "Y2WO6", "space_group": "P2/c", "property": "surface energy and band edges", "of": {"face": "(1 0 0)", "termination": "half a plane of YO2, with O at 1.04 Å beneath it as cut"}, "method": {"name": "r²SCAN on a slab, with HSE06 for the band edges that are marked so", "program": "dft", "known_error": "In our tests on ten faces, ionisation energies were on average 0.4 eV off in HSE06 and 0.8 in r²SCAN, and up to 1.1 and 1.7 too low (MgO), and seven faces' affinities 0.3 and 0.4 eV off on average, and up to 0.9 and 1.2; the surface energy is untested."}, "notes": ["The band edges are the crystal's own, and leave out the face's states in the gap.", "The cut leaves half of one plane on each side, and a face that ends in a whole plane can have very different values.", "The cut breaks 19.8 Y–O (2.32 to 2.44 Å) bonds per nm², for the two new faces together.", "The slab is bare and stoichiometric. A learned potential (PET-OMat) chose its cut and starting positions, from which r²SCAN relaxed it, with its middle held. A reconstruction may have been missed.", "The values leave out spin–orbit coupling.", "The remaining notes are on the crystal's structure and ground state.", "In a wide-gap oxide of Ti, V, Nb, Ta, Mo or W, the gap in r²SCAN is typically 0 to 15% below the measured edge of absorption, by our tests."], "values": {"surface_energy_J_per_m2": 1.27, "ionisation_energy_eV": 6.76, "electron_affinity_eV": 2.99, "ionisation_energy_hse06_eV": 7.51, "electron_affinity_hse06_eV": 2.65, "gap_at_face_eV": 3.55, "filled_surface_states_above_valence_top_eV": 0.22, "tensile_surface_stress_averaged_over_directions_N_per_m": 0.2, "outer_atoms_move_out_from_slab_middle_A": {"Y": -0.41, "O": 0.05}}, "structure": {"cell": {"a": 7.621, "b": 5.339, "c": 11.363, "beta": 104.46}, "sites": [["Y", "2e", 0, 0.182, 0.25], ["Y", "2f", 0.5, 0.2374, 0.25], ["Y", "4g", 0.2984, 0.3113, 0.9222], ["W", "4g", 0.221, 0.2469, 0.613], ["O", "4g", 0.0095, 0.1419, 0.8883], ["O", "4g", 0.1346, 0.348, 0.4525], ["O", "4g", 0.2103, 0.4872, 0.2281], ["O", "4g", 0.2848, 0.037, 0.7711], ["O", "4g", 0.3516, 0.0208, 0.0702], ["O", "4g", 0.4369, 0.4627, 0.6036]], "relaxed_in": "r²SCAN", "starting_structure": "a calculated one from the Materials Project", "slab": {"atoms": 108, "thickness_A": 22.1, "surface_cell": {"a": 5.34, "b": 11.36, "gamma": 90.0}}}, "ground_state": {"method": "r²SCAN", "program": "dft", "energy_above_hull_meV_per_atom": 0, "magnetic_order": "none"}, "notes_on_the_results": {"notes": ["Another cut of this face gives 1.3 J/m²."]}, "run_times": {"this_property": ["The learned potential PET-OMat, first guess at the structure, which DFT may not use (36 atoms): 9 s on 4 vCPUs (AMD EPYC).", "The learned potential PET-OMat, screening and relaxations of candidate slabs, 4 runs: from 2.6 min (at most 128 atoms, 1 face) to 9.9 min (at most 128 atoms, 14 faces) on 16 vCPUs, summing to 20 min.", "r²SCAN relaxation in a fixed cell, 8 runs (cell with vacuum): from 3.1 min (72 atoms, 6 k-points, 7 steps) to 34 min (144 atoms, 6 k-points, 10 steps) on 16 vCPUs (AMD EPYC), summing to 1.9 h.", "r²SCAN single point, 15 runs: from 10 s (36 atoms, 32 k-points) to 15 min (216 atoms, 6 k-points, cell with vacuum) on 16 vCPUs (AMD EPYC), summing to 35 min.", "r²SCAN single point with band energies, 4 runs (cell with vacuum): from 5.3 min (108 atoms, 8 k-points, bands at 22 k-points) to 32 min (216 atoms, 6 k-points, bands at 11 k-points) on 16 vCPUs (AMD EPYC), summing to 60 min.", "r²SCAN single point with band energies, 2 runs (36 atoms, bands at 1 k-point): 29 s (12 k-points) and 35 s (18 k-points) on 4 vCPUs (AMD EPYC).", "HSE06 single point with band energies (36 atoms, 12 k-points, bands at 5 k-points): 1.9 min on 16 vCPUs (AMD EPYC).", "HSE06 single point (144 atoms, 2 k-points, cell with vacuum): 76 min on 32 vCPUs (Intel Xeon).", "HSE06 single point, 2 runs (72 atoms, 6 k-points, cell with vacuum): 1.7 to 2.0 h each on 16 vCPUs (AMD EPYC).", "HSE06 single point, unfinished (72 atoms, 4 k-points, cell with vacuum): 5.0 h on 16 vCPUs (AMD EPYC).", "Together these used 241 vCPU-hours.", "These runs were for 4 cuts of its faces together."]}}